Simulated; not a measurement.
{"material": "CuS on Ge(111)", "family": "metallic compounds on silicon and germanium", "design": {"semiconductor": "Ge", "face": "(111)", "contact": "CuS"}, "name": "CuS on Ge(111)", "semiconductor": "Ge", "semiconductor_face": "(111)", "contact": "CuS", "contact_structure": "relaxed from COD 9009723", "contact_space_group": "P6_3/mmc", "spin": "none, so any magnetic order is left out", "terminating_element": null, "segregated_element": null, "method": "Periodic cells of alternating semiconductor and contact, each with two interfaces and its own orientation of the contact, which takes the strain. The learned potential PET-MAD chose each cell's endings and arrangement. Our DFT code then relaxed all but the semiconductor's middle in r²SCAN (PAW, 480 eV). A barrier joins r²SCAN's Fermi level to the bulk's HSE06 band edges through the electrostatic potential in that middle, with spin–orbit coupling in the valence edge. It and the interface energy are means of the cell's two interfaces. The interface energy is against the bulk semiconductor and the strained contact, whose strain energy is the learned potential's, at the chemical potentials given, which are in the middle of any range that is left free, and against the pure element for any added atoms. That with no reservoir has each cell at the potentials that favour it least, of those that the two crystals allow. A relaxation has settled once its forces are under 0.12 eV/Å and the next step promises under 0.03 eV, or once they are under 0.35 eV/Å and two steps have gained under 0.03 eV.", "check_against_measurements": {"summary": "This method failed its comparison with measurements on such contacts. Against published barriers of 12 compound contacts on Si and Ge, half of them sputtered nitrides and most with one reading, it was 0.30 eV off (root mean square). The difference between two contacts was 0.36 eV off, which is worse than the 0.26 eV of predicting none, and had the right sign in only 7 of 18 pairs that differ by 0.2 eV or more. Three of the nitrides, including the worst miss, had an amorphous layer at the interface, which the calculation lacks, but it fails without them too. SiGe and interface energies are unchecked. So these values are this method's, and aren't known to be a real contact's.", "properties": {}}, "known_limit": "In the comparison with measurements, six of the seven contacts on Ge whose electron barriers were calculated under 0.35 eV measure 0.49 to 0.60 eV. So a low calculated electron barrier on Ge, or a high one for holes, is probably not a real contact's.", "notes": ["every interface is clean and at 0 K; the search lets the outer 3 to 4 Å of each crystal mix, which for a reactive metal can take up most or all of the contact, as that may be only 11 Å thick", "the search is short and can miss the lowest arrangement, and the barriers have no image lowering or band bending", "the k-mesh is shifted to leave out the zone's centre, so states at a band's very edge aren't sampled; a negative barrier means that the Fermi level lies in the band, and its size is rough", "VASP supplied the band edges' small steps from the k-mesh to the true extrema, and the spin–orbit shift"], "caution": "Some of these results are doubtful; see the notes after them.", "electron_barrier_eV": 0.52, "hole_barrier_eV": 0.13, "hse06_band_gap_eV": 0.65, "interface_energy_J_per_m2": -0.55, "interface_energy_with_no_reservoir_J_per_m2": -0.49, "values_are": "means over the cells", "cells_without_a_result": 0, "barrier_standard_error_eV": 0.14, "barrier_standard_error_is": "from the 0.14 eV by which such a contact's cells usually scatter", "chemical_potentials_against_the_elements_eV": {"Ge": 0.0, "Cu": -0.28, "S": -0.28}, "cells": [{"contact_face": "(0001)", "contact_strains_percent": [6.5, 6.5], "area_angstrom2": 41.8, "formula": "Cu19Ge49S18", "electron_barrier_eV": 0.52, "hole_barrier_eV": 0.13, "interface_energy_J_per_m2": -0.55, "k_mesh": [4, 4, 1], "largest_force_eV_per_angstrom": 0.051, "relaxation_settled": true, "thickest_mixed_layer_angstrom": 3.6, "contact_atoms": 37, "contact_atoms_over_3.6_angstrom_from_the_semiconductors": 21, "structure_from_the_learned_potential": {"lattice_angstrom": [[0.0, 6.951, 0.0], [-6.02, -3.476, 0.0], [-2.13, 1.142, 42.941]], "species": ["Cu", "Cu", "Cu", "Cu", "S", "S", "S", "Cu", "Cu", "Cu", "S", "S", "S", "Ge", "Ge", "Ge", "Ge", "Ge", "Ge", "Ge", "Ge", "Ge", "Ge", "Ge", "Ge", "Ge", "Ge", "Ge", "Ge", "Ge", "Ge", "Ge", "Ge", "Ge", "Ge", "Ge", "Ge", "Ge", "Ge", "Ge", "Ge", "Ge", "Ge", "Ge", "Ge", "Ge", "Ge", "Ge", "Ge", "Ge", "Ge", "Ge", "Ge", "Ge", "Ge", "Ge", "Ge", "Ge", "Ge", "Ge", "Ge", "S", "S", "S", "Cu", "Cu", "Cu", "S", "S", "S", "Ge", "Cu", "Cu", "Cu", "Cu", "Cu", "S", "S", "S", "Cu", "S", "S", "S", "Cu", "Cu", "Cu"], "cartesian_positions_angstrom": [[-3.907, 0.038, -20.621], [-2.028, 5.777, -17.553], [-6.048, -1.179, -17.476], [-4.026, 2.299, -17.562], [-4.052, 4.618, -17.029], [-6.047, 1.13, -17.029], [-2.006, 1.157, -17.002], [-6.017, 1.163, -14.74], [-4.004, 4.63, -14.738], [-1.997, 1.162, -14.717], [-2.002, 5.796, -14.148], [-4.01, 2.32, -14.149], [-6.01, -1.153, -14.151], [-1.998, 5.795, -11.906], [-4.007, 2.321, -11.907], [-6.011, -1.154, -11.908], [-2.0, 3.477, -11.082], [-6.013, 3.481, -11.082], [-4.004, 0.003, -11.081], [-2.001, 3.477, -8.626], [-6.015, 3.476, -8.626], [-4.007, 0.0, -8.626], [-4.009, 4.634, -7.786], [-6.014, 1.158, -7.785], [-2.001, 1.16, -7.786], [-2.007, 1.158, -5.325], [-4.013, -2.317, -5.325], [0.0, 4.634, -5.325], [0.0, 2.317, -4.506], [-2.007, 5.793, -4.506], [-4.013, 2.317, -4.506], [0.0, 2.317, -2.048], [-2.007, -1.158, -2.048], [-4.013, 2.317, -2.048], [-4.013, 0.0, -1.229], [0.0, 6.951, -1.229], [-2.007, 3.476, -1.229], [-4.013, 0.0, 1.229], [0.0, 0.0, 1.229], [-2.007, 3.476, 1.229], [-2.007, 1.158, 2.048], [-4.013, 4.634, 2.048], [0.0, 4.634, 2.048], [-2.007, 1.158, 4.506], [-4.013, -2.317, 4.506], [0.0, 4.634, 4.506], [0.0, 2.317, 5.325], [-2.007, 5.793, 5.325], [-4.013, 2.317, 5.325], [-4.018, 2.318, 7.786], [-6.023, -1.16, 7.785], [-2.012, -1.161, 7.786], [-2.009, 3.472, 8.627], [-6.029, 3.473, 8.628], [-4.018, 0.003, 8.626], [-2.011, 3.472, 11.078], [-0.016, -0.004, 11.08], [-4.017, 0.005, 11.076], [-4.023, -2.318, 11.879], [-2.016, 1.16, 11.924], [-0.006, 4.631, 11.911], [-4.02, -2.314, 14.106], [-2.016, 1.164, 14.161], [0.001, 4.63, 14.143], [-4.008, 2.332, 14.692], [-2.018, -1.162, 14.662], [-6.012, -1.171, 14.705], [-4.185, 2.522, 17.022], [-2.051, -1.238, 16.971], [-5.96, -1.192, 17.034], [-4.024, -2.261, 17.676], [-0.167, 4.564, 17.716], [-1.556, 0.806, 17.928], [-3.868, 1.643, 19.092], [-0.096, 2.396, 19.993], [-1.833, -1.177, 20.0], [-3.951, -2.121, 19.94], [0.116, 4.628, 20.044], [-1.942, 1.124, 20.145], [-2.807, 3.12, 20.9], [-4.135, 0.012, 23.089], [-0.075, 6.9, 23.079], [-2.064, 3.508, 23.005], [-2.092, 5.833, 23.557], [-4.085, 2.313, 23.603], [-0.049, 2.284, 23.56]]}, "structure_relaxed_in_r2scan": {"lattice_angstrom": [[0.0, 6.951, 0.0], [-6.02, -3.476, 0.0], [-2.115, 1.143, 42.915]], "species": ["Cu", "Cu", "Cu", "Cu", "S", "S", "S", "Cu", "Cu", "Cu", "S", "S", "S", "Ge", "Ge", "Ge", "Ge", "Ge", "Ge", "Ge", "Ge", "Ge", "Ge", "Ge", "Ge", "Ge", "Ge", "Ge", "Ge", "Ge", "Ge", "Ge", "Ge", "Ge", "Ge", "Ge", "Ge", "Ge", "Ge", "Ge", "Ge", "Ge", "Ge", "Ge", "Ge", "Ge", "Ge", "Ge", "Ge", "Ge", "Ge", "Ge", "Ge", "Ge", "Ge", "Ge", "Ge", "Ge", "Ge", "Ge", "Ge", "S", "S", "S", "Cu", "Cu", "Cu", "S", "S", "S", "Ge", "Cu", "Cu", "Cu", "Cu", "Cu", "S", "S", "S", "Cu", "S", "S", "S", "Cu", "Cu", "Cu"], "cartesian_positions_angstrom": [[-3.899, 0.046, -20.648], [-2.064, 5.794, -17.502], [-6.103, -1.163, -17.472], [-4.077, 2.332, -17.52], [-4.081, 4.624, -17.011], [-6.07, 1.137, -17.001], [-2.04, 1.16, -16.978], [-6.004, 1.162, -14.697], [-3.998, 4.629, -14.707], [-1.998, 1.153, -14.679], [-2.004, 5.792, -14.133], [-4.008, 2.318, -14.134], [-6.014, -1.158, -14.145], [-2.005, 5.796, -11.88], [-4.01, 2.321, -11.882], [-6.016, -1.155, -11.89], [-1.997, 3.475, -11.072], [-6.012, 3.477, -11.073], [-4.006, -0.0, -11.071], [-2.006, 3.477, -8.611], [-6.02, 3.479, -8.612], [-4.014, 0.002, -8.611], [-4.005, 4.631, -7.787], [-6.012, 1.156, -7.787], [-1.999, 1.156, -7.787], [-2.007, 1.158, -5.325], [-4.013, -2.317, -5.325], [0.0, 4.634, -5.325], [0.0, 2.317, -4.506], [-2.007, 5.793, -4.506], [-4.013, 2.317, -4.506], [0.0, 2.317, -2.048], [-2.007, -1.158, -2.048], [-4.013, 2.317, -2.048], [-4.013, 0.0, -1.229], [0.0, 6.951, -1.229], [-2.007, 3.476, -1.229], [-4.013, 0.0, 1.229], [0.0, 0.0, 1.229], [-2.007, 3.476, 1.229], [-2.007, 1.158, 2.048], [-4.013, 4.634, 2.048], [0.0, 4.634, 2.048], [-2.007, 1.158, 4.506], [-4.013, -2.317, 4.506], [0.0, 4.634, 4.506], [0.0, 2.317, 5.325], [-2.007, 5.793, 5.325], [-4.013, 2.317, 5.325], [-4.025, 2.324, 7.786], [-6.03, -1.155, 7.786], [-2.019, -1.155, 7.785], [-2.009, 3.474, 8.611], [-6.028, 3.475, 8.612], [-4.017, 0.003, 8.61], [-2.02, 3.482, 11.07], [-0.027, 0.006, 11.071], [-4.029, 0.014, 11.068], [-4.034, -2.308, 11.856], [-2.026, 1.17, 11.901], [-0.016, 4.64, 11.891], [-4.007, -2.323, 14.1], [-2.007, 1.159, 14.15], [0.008, 4.625, 14.136], [-4.008, 2.327, 14.674], [-2.022, -1.166, 14.65], [-5.991, -1.181, 14.688], [-4.206, 2.525, 17.014], [-2.05, -1.242, 16.959], [-5.945, -1.193, 17.028], [-4.016, -2.266, 17.675], [-0.18, 4.551, 17.688], [-1.507, 0.781, 17.913], [-3.871, 1.65, 19.087], [-0.068, 2.4, 20.086], [-1.867, -1.169, 20.071], [-3.954, -2.15, 19.946], [0.098, 4.636, 20.014], [-1.933, 1.122, 20.122], [-2.788, 3.103, 20.917], [-4.125, 0.006, 23.099], [-0.076, 6.899, 23.08], [-2.044, 3.508, 23.012], [-2.087, 5.834, 23.548], [-4.074, 2.317, 23.586], [-0.044, 2.269, 23.54]]}}], "notes_on_the_results": {"notes": ["in its cell the two crystals have mixed, so the interface isn't abrupt: the barrier there is that of the mixed layer found, and not of the contact's own crystal and face, and the interface energy includes the heat of that reaction, as far as this thin cell and short search let it go", "the search could add or remove atoms at the chemical potentials given, as if from a reservoir, and the interface energy includes what that gained; had the two crystals been their only source, with pure elements left over, the same cells would give −0.49 J/m², or less if those elements reacted in turn"]}, "run_times": ["structure search with the learned potential PET-MAD, 3 runs (86 to 272 atoms): 615 to 1,579 s each on 16 vCPUs (AMD EPYC).", "r²SCAN relaxation in our DFT code (86 atoms): 72 s on 16 vCPUs (AMD EPYC).", "r²SCAN single point in our DFT code (86 atoms): 203 s on 16 vCPUs (AMD EPYC)."]}